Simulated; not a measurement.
{"formula": "Sr3Ga10TiO20", "space_group": "C2/m", "property": "effective masses", "method": {"name": "r²SCAN without spin–orbit coupling or phonons, as the bare bands' conductivity masses, averaged over each edge's carriers at 300 K", "program": "The DFT code and BoltzTraP2 26.3.1"}, "notes": ["A carrier's mass is the harmonic mean over directions.", "The distance to the next band is the least at one k-point, among the states within 0.1 eV of the edge.", "Coordinates of k are in the reciprocal axes of the conventional cell.", "The remaining notes are on the crystal's structure and ground state.", "In a wide-gap oxide of Ti, V, Nb, Ta, Mo or W, the gap in r²SCAN is typically 0 to 15% below the measured edge of absorption, by our tests."], "caution": "Some of these results are doubtful; see the notes after them.", "structure": {"cell": {"a": 15.501, "b": 11.679, "c": 5.099, "beta": 108.52}, "sites": [["Sr", "2a", 0, 0, 0], ["Sr", "4i", 0.2774, 0, 0.2846], ["Ga", "4h", 0, 0.3653, 0.5], ["Ga", "8j", 0.1399, 0.2829, 0.1663], ["Ga", "8j", 0.1424, 0.1355, 0.6523], ["Ti", "2b", 0, 0.5, 0], ["O", "4i", 0.0936, 0, 0.4957], ["O", "4i", 0.4338, 0, 0.6112], ["O", "8j", 0.0751, 0.3818, 0.8924], ["O", "8j", 0.0798, 0.2521, 0.4225], ["O", "8j", 0.1423, 0.1397, 0.0131], ["O", "8j", 0.2407, 0.3636, 0.3529]], "relaxed_in": "r²SCAN", "starting_structure": "a calculated one from the Materials Project"}, "values": {"electron_mass_mₑ": 3.2, "electron_masses_by_direction_mₑ": {"along c": 1.2, "along b": 24, "normal to the bc plane": 38}, "electron_density_of_states_mass_mₑ": 6.2, "effective_density_of_conduction_states_at_300_K_per_cm3": 3.8e+20, "conduction_bottom_at": "Γ", "distance_to_the_next_conduction_band_eV": 0.25, "hole_mass_mₑ": 4.6, "hole_masses_by_direction_mₑ": {"along b": 1.7, "at 31° from the normal to the ab plane": 22, "at 15° from [10−1]": 42}, "hole_density_of_states_mass_mₑ": 9.3, "effective_density_of_valence_states_at_300_K_per_cm3": 7.1e+20, "valence_top_at": "near k = (1.26, 0, −0.37)", "distance_to_the_next_valence_band_eV": 0.05}, "ground_state": {"method": "r²SCAN", "program": "dft", "energy_above_hull_meV_per_atom": 15, "magnetic_order": "none"}, "notes_on_the_results": {"on_the_method": {"known_error": "We have no test on bands as narrow as its electrons' and holes', whose masses depend strongly on the functional, and whose real carriers often hop as small polarons."}}, "run_times": {"this_property": ["r²SCAN single point with band energies, 5 runs (34 atoms, 24 k-points): from 16 s (bands at 42 k-points) to 1.7 min (bands at 320 k-points) on 16 vCPUs (AMD EPYC), summing to 5.0 min.", "r²SCAN single point with band energies (34 atoms, 24 k-points, bands at 1 k-point): 21 s on 4 vCPUs (AMD EPYC).", "BoltzTraP2, band interpolation and Boltzmann transport (34 atoms, 10 bands, 557 irreducible k-points): 5 s on 4 vCPUs (AMD EPYC).", "Together these used 82 vCPU-minutes."]}}